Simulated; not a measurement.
{"formula": "W2Fe3Al2", "space_group": "R3m", "property": "orbital make-up of the electronic states", "method": {"name": "r²SCAN, with Löwdin's projections of the states", "program": "our DFT code", "known_error": "In our tests on 61 crystals, our DFT code and VASP agreed within 0.05 eV on a centre and 1 point on a share nine times in ten, but another choice of orbitals often changes a share by 10 to 60% of itself, and typically moves a centre by 0.1 eV, or by 0.3 for an early metal's d and 0.7 for a metal's p."}, "notes": ["Our DFT code projects the states on free atoms' orbitals, made orthogonal by Löwdin's method, and our own script averages over energy, so counts and shares are approximate.", "A shell's centre is the mean energy of the middle 80% of its filled states, over all its element's atoms, and its marks are the means around their 10% and 90% points. Its count includes its share of the bonds, so a formally empty shell has one too.", "Energies are from the valence-band top, and states are counted down to −12 eV, or −17 for W 5d and Al 3p. A shell may have gaps between its marks, so its centre is a mean and needn't be a level. Weight in a distant band can pull a mark far out, and the centre too.", "The shares of the highest filled and the lowest empty state are means over any states that are degenerate with them. Those within 0.3 eV can differ, since a flatter band nearby can outweigh that state.", "The rest of the states lies in shells that aren't named, such as most elements' outer s, or in no orbital, as between the atoms. Most metals' empty p shells aren't projected on, so their neighbours' counts and shares take in part of that weight.", "These states are calculated without spin–orbit coupling, which would split W 5d, and could mix or swap the make-up of the band edges.", "The remaining notes are on the crystal's structure and ground state.", "r²SCAN puts the magnetic metals Cr, Fe and Co too low in energy beside many of their compounds, so one that has been made can seem unstable, most of all where that element is among its competing phases.", "The ground state's two gaps alone don't show whether spin–orbit coupling has inverted the bands.", "In an intermetallic compound, boride, carbide or silicide of a transition metal, the gap in r²SCAN can be too wide as well as too narrow.", "With spin–orbit coupling a gap in r²SCAN is usually too narrow, unless the bands are inverted, so it needn't be nearer the real one than the gap without."], "values": {"filled_shells": {"W 5d": {"electrons_per_atom": 4.9, "centre_eV": -2.77, "lower_mark_eV": -5.1, "upper_mark_eV": -1.0}, "Fe 3d": {"electrons_per_atom": 7.0, "centre_eV": -1.68, "lower_mark_eV": -3.7, "upper_mark_eV": -0.3}, "Al 3p": {"electrons_per_atom": 2.4, "centre_eV": -3.11, "lower_mark_eV": -6.1, "upper_mark_eV": -0.6}}, "shares_within_0.3_eV_of_the_valence_band_top_percent": {"Fe 3d": 68, "W 5d": 13, "Al 3p": 11, "the rest": 7}, "shares_within_0.3_eV_of_the_conduction_band_bottom_percent": {"W 5d": 74, "Al 3p": 12, "Fe 3d": 10, "the rest": 4}, "shares_of_the_highest_filled_state_percent": {"Fe 3d": 42, "Al 3p": 38, "W 5d": 12, "the rest": 8}, "shares_of_the_lowest_empty_state_percent": {"W 5d": 88, "Fe 3d": 7, "Al 3p": 2, "the rest": 2}}, "structure": {"cell": {"a": 4.05, "c": 19.638}, "sites": [["W", "3a", 0, 0, 0], ["W", "3a", 0, 0, 0.4923], ["Fe", "3a", 0, 0, 0.1231], ["Fe", "3a", 0, 0, 0.619], ["Fe", "3a", 0, 0, 0.8711], ["Al", "3a", 0, 0, 0.2518], ["Al", "3a", 0, 0, 0.7425]], "relaxed_in": "r²SCAN", "starting_structure": "a calculated one from the Open Quantum Materials Database"}, "ground_state": {"method": "r²SCAN", "program": "our DFT code", "energy_above_hull_meV_per_atom": 201, "magnetic_order": "none"}, "run_times": {"this_property": ["Our DFT code, r²SCAN single point with density of states (7 atoms, 9×9×9 k-mesh, 16×16×16 k-mesh for the density of states): 43 s on 16 vCPUs (Intel Xeon)."]}}